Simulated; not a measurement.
{"material": "RuAl(110) on TiN(110) (rock salt structure)", "family": "metal films on conducting carbides and nitrides", "design": {"metal": "RuAl(110)", "substrate": "TiN(110)"}, "interface": "RuAl(110) on TiN(110) (rock salt structure)", "metal_structure": "caesium chloride", "model": "A clean film on a clean face, at 0 K. It is strained to a common cell with at least six of its atoms to a layer, and never to a smaller one or a multiple of that, even where the two lattices match, so it usually meets the face at many different sites. The work of adhesion is the work to part them, or twice the metal's surface energy if that is less. The contact angle follows from it by the Young–Dupré equation.", "method": "r²SCAN+rVV10 with PAW at 450 eV, in the DFT code. The learned potential PET-MAD searched for the face's reconstruction and the film's placing, and DFT relaxed the lowest that it found, with the ceramic's lower half held and the film's outer layers rigid. There is no dipole correction. Each material's crystal and surface energy, and an insulator's band edges, were calculated once beforehand, and aren't among this design's timed runs.", "check_against_measurements": {"summary": "The work of adhesion was compared with published wetting, mostly read at second hand (Samsonov 1980, Xiao 1996, Nicholas 1998, Frage 2002, and others). Nearly all is of liquid drops, whose works were divided by 0.78, the median ratio of the liquids' measured tensions to the calculated surface energies. Only six pairs on these crystals were scored, too few for a verdict. Changes between Ag, Cu, Co and Ni on TiN were 0.89 J/m² off, against 1.68 for predicting none. The one change of substrate was 2.7 J/m² off, against a single doubtful angle for Co on ZrN, so the least change is supported only for a change of metal. On TiN and TiC, Ag, Cu, Co and Sn came out 0.5 to 1.2 J/m² too high. Pairs that reacted in the laboratory or were disputed were left out, though some are allowed here, such as Co on TiC. The angle was not scored, and the height is unchecked. Those six are all on the rock salt structure. Two that were found later, Cu on Mo₂C and Ag on Ti₂SnC, were missed by 0.1 and 0.2 J/m². The second was calculated to wet fully, so its value is just twice silver's surface energy. The other structures are unchecked, as are films of Sb, Bi and compounds.", "properties": {"work of adhesion": {"bar": "missed, with an error in a change of 1.30 J/m² where at most 0.45 was allowed, on 4 independent changes where 8 were needed", "least_change_taken_as_resolved": "1.5 J/m²"}}}, "warnings": ["The film is perfectly ordered, and none of its elements is let gather at a face. Its contact angle is only formal."], "work_of_adhesion_J_per_m2": 3.64, "work_to_part_J_per_m2": 3.64, "work_to_part_before_sides_relax_J_per_m2": 4.11, "work_to_part_by_PET_MAD_J_per_m2": 3.32, "given_back_as_sides_relax_J_per_m2": {"film": 0.26, "ceramic": 0.21}, "contact_angle_degrees": 70, "metal_surface_energy_J_per_m2": 2.7, "ceramic_surface_energy_mean_of_both_faces_J_per_m2": 3.23, "first_layer_above_highest_ceramic_atom_angstrom": 2.15, "first_layer_to_nearest_ceramic_atom": {"Al–Ti": {"least_angstrom": 2.71, "mean_angstrom": 2.77, "film_atoms": 3, "film_atoms_near_the_least": 3, "near_means_within_angstrom": 0.35}, "Al–N": {"least_angstrom": 2.02, "mean_angstrom": 2.69, "film_atoms": 3, "film_atoms_near_the_least": 1, "near_means_within_angstrom": 0.35}, "Ru–Ti": {"least_angstrom": 2.57, "mean_angstrom": 2.59, "film_atoms": 3, "film_atoms_near_the_least": 3, "near_means_within_angstrom": 0.35}, "Ru–N": {"least_angstrom": 2.16, "mean_angstrom": 2.58, "film_atoms": 3, "film_atoms_near_the_least": 2, "near_means_within_angstrom": 0.35}}, "in_the_top_angstrom_of_a_cell_of_the_bare_face": "1 N and 1 Ti", "area_angstrom2": 37.9, "film_principal_strains": [0.0035, 0.0035], "angle_as_laid_between_film_shortest_in_plane_bond_and_face_shortest_repeat_degrees": 15.8, "k_mesh": [5, 4, 1], "crystals": ["RuAl is indexed in Pm-3m, with a = 2.977 Å, as DFT relaxed it. It started from the Crystallography Open Database's entry 1527371, which PET-MAD relaxed first."], "structure_relaxed_by_PET_MAD": {"cell_angstrom": [[2.988, 4.225, 0.0], [-5.975, 4.225, 0.0], [0.0, 0.0, 26.9]], "elements": ["Ti", "Ti", "Ti", "N", "N", "N", "Ti", "Ti", "Ti", "N", "N", "N", "Ti", "Ti", "Ti", "N", "N", "N", "Ti", "Ti", "Ti", "N", "N", "N", "Ti", "Ti", "Ti", "N", "N", "N", "Ti", "Ti", "Ti", "N", "N", "N", "Al", "Al", "Al", "Ru", "Ru", "Ru", "Al", "Al", "Al", "Ru", "Ru", "Ru", "Al", "Al", "Al", "Ru", "Ru", "Ru", "Al", "Al", "Al", "Ru", "Ru", "Ru"], "positions_angstrom": [[-1.494, 6.337, 5.639], [-4.482, 6.337, 5.639], [-1.494, 2.112, 5.639], [-1.494, 4.226, 5.5], [-4.482, 4.226, 5.5], [1.494, 4.226, 5.5], [-2.988, 4.225, 6.86], [2.987, 4.225, 6.86], [-0.001, 4.225, 6.86], [-2.988, 6.338, 6.949], [-0.0, 2.112, 6.949], [-0.0, 6.338, 6.949], [-1.494, 6.338, 8.447], [1.494, 2.113, 8.447], [-1.494, 2.113, 8.447], [-1.494, 4.225, 8.447], [-4.482, 4.225, 8.447], [1.494, 4.225, 8.447], [-2.991, 4.226, 9.938], [-0.002, 0.0, 9.953], [-0.003, 4.228, 9.953], [-2.98, 6.336, 9.955], [-0.0, 2.113, 9.941], [-2.994, 2.116, 9.956], [-1.493, 6.339, 11.53], [1.493, 2.103, 11.479], [-1.5, 2.122, 11.483], [-1.484, 4.229, 11.466], [-4.495, 4.22, 11.467], [1.492, 4.224, 11.454], [-2.988, 4.229, 12.858], [-3.058, 8.457, 12.901], [0.065, 4.209, 12.899], [-2.998, 6.312, 12.898], [0.001, 2.114, 12.865], [-2.978, 2.141, 12.901], [-2.984, 10.568, 14.929], [-7.051, 9.122, 15.26], [-1.91, 7.799, 15.266], [-3.438, 5.708, 14.912], [-4.479, 8.461, 15.093], [-5.522, 11.207, 14.912], [-3.971, 7.053, 17.198], [-4.991, 9.868, 17.2], [-5.974, 12.684, 17.18], [-2.479, 9.207, 17.184], [-6.481, 7.713, 17.182], [-7.468, 10.571, 17.222], [-2.985, 10.571, 19.295], [-6.969, 9.163, 19.295], [-1.99, 7.754, 19.295], [-3.483, 5.642, 19.295], [-4.479, 8.459, 19.295], [-5.475, 11.275, 19.295], [-3.981, 7.05, 21.4], [-4.977, 9.867, 21.4], [-5.973, 12.684, 21.4], [-2.487, 9.163, 21.4], [-6.471, 7.754, 21.4], [-7.467, 10.571, 21.4]]}, "structure_relaxed_by_DFT": {"cell_angstrom": [[2.988, 4.225, 0.0], [-5.975, 4.225, 0.0], [0.0, 0.0, 26.9]], "elements": ["Ti", "Ti", "Ti", "N", "N", "N", "Ti", "Ti", "Ti", "N", "N", "N", "Ti", "Ti", "Ti", "N", "N", "N", "Ti", "Ti", "Ti", "N", "N", "N", "Ti", "Ti", "Ti", "N", "N", "N", "Ti", "Ti", "Ti", "N", "N", "N", "Al", "Al", "Al", "Ru", "Ru", "Ru", "Al", "Al", "Al", "Ru", "Ru", "Ru", "Al", "Al", "Al", "Ru", "Ru", "Ru", "Al", "Al", "Al", "Ru", "Ru", "Ru"], "positions_angstrom": [[-1.494, 6.337, 5.639], [-4.482, 6.337, 5.639], [-1.494, 2.112, 5.639], [-1.494, 4.226, 5.5], [-4.482, 4.226, 5.5], [1.494, 4.226, 5.5], [-2.988, 4.225, 6.86], [2.987, 4.225, 6.86], [-0.001, 4.225, 6.86], [-2.988, 6.338, 6.949], [-0.0, 2.112, 6.949], [-0.0, 6.338, 6.949], [-1.494, 6.338, 8.447], [1.494, 2.113, 8.447], [-1.494, 2.113, 8.447], [-1.494, 4.225, 8.447], [-4.482, 4.225, 8.447], [1.494, 4.225, 8.447], [-2.988, 4.225, 9.957], [-0.004, -0.008, 9.97], [0.003, 4.233, 9.97], [-2.983, 6.332, 9.946], [-0.0, 2.112, 9.94], [-2.994, 2.118, 9.946], [-1.496, 6.339, 11.503], [1.492, 2.098, 11.468], [-1.494, 2.13, 11.468], [-1.485, 4.236, 11.454], [-4.492, 4.216, 11.454], [1.493, 4.226, 11.438], [-2.988, 4.227, 12.854], [-3.06, 8.445, 12.887], [0.072, 4.234, 12.888], [-3.0, 6.322, 12.867], [-0.001, 2.114, 12.842], [-2.977, 2.131, 12.867], [-2.987, 10.567, 14.863], [-7.077, 9.101, 15.249], [-1.885, 7.812, 15.25], [-3.442, 5.729, 14.897], [-4.483, 8.455, 15.089], [-5.518, 11.183, 14.898], [-3.954, 7.05, 17.191], [-5.007, 9.864, 17.191], [-5.974, 12.682, 17.153], [-2.481, 9.226, 17.144], [-6.48, 7.688, 17.145], [-7.468, 10.569, 17.19], [-2.986, 10.57, 19.256], [-6.97, 9.162, 19.256], [-1.99, 7.753, 19.256], [-3.484, 5.64, 19.256], [-4.48, 8.457, 19.256], [-5.476, 11.274, 19.256], [-3.982, 7.049, 21.361], [-4.978, 9.866, 21.361], [-5.974, 12.682, 21.361], [-2.488, 9.161, 21.362], [-6.472, 7.753, 21.362], [-7.468, 10.57, 21.362]]}, "run_times": ["search of a film's placings with PET-MAD (60 atoms): 36 s on 16 vCPUs (Intel Xeon).", "r²SCAN+rVV10 relaxation of a slab, 5 runs (24 to 60 atoms): 39 to 171 s each on 16 vCPUs (AMD EPYC, Intel Xeon)."]}